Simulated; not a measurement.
{"property": "charge levels of a point defect", "host": "3C-SiC", "formula": "SiC", "space_group": "F-43m", "defect": "Al on a site of Si", "symbol": "Al_Si", "method": "The defects' values and the gaps are calculated by DFT, and not measured. The main ones are the hybrid HSE06's, with r²SCAN's beside them where those were obtained. The program is the DFT code, a plane-wave PAW code, at 420 eV, with one mean-value k-point in each supercell. In every functional the cell is held at r²SCAN's lattice, and the host's sites and the distances between them are r²SCAN's. At each charge r²SCAN relaxed many starts in the small cell (sites, bonds made or broken, spins and random moves), and the best of those in the main cell. HSE06 then relaxed the best few at the charges that might be stable, with further starts where a carrier might settle on one atom. In the main cell the lowest states' energies add r²SCAN's change from that k-point to a 2×2×2 mesh. Charged cells have Kumagai and Oba's correction (Phys. Rev. B 89, 195205), by our own code, with the static permittivity. Band edges are the perfect crystal's in the same functional, a hybrid's from a coarse mesh plus r²SCAN's change to a fine one, and they aren't shifted to the measured gap. As a check of the size, r²SCAN's lowest structures were relaxed again in the large cell. There is no spin–orbit coupling, dispersion term or vibrational energy. Each run's spin is collinear and fixed. Open shells with no net spin were tried only on dangling bonds in a covalent crystal, or where some moments had turned over by themselves. Holes on separate anions were mostly tried only with parallel spins, so their net spin is undecided.", "known_error": "Against 60 measured levels of pairs, most of them in Si and none a deep one in an oxide, this method's HSE06 missed by 0.09 eV on average and by at most 0.42, so close levels or spins may be in the wrong order, and 14 of the 60 came out metastable or at or beyond a band's edge. Against 18 measured binding energies HSE06 missed by 0.21 eV on average and by at most 0.74, nearly always binding too strongly. Other functionals' values weren't checked against measurements. Levels in wide-gap oxides and nitrides are probably less sure, since they move with the share of exact exchange. The large cell moved about 95% of r²SCAN's levels and bindings by 0.09 eV or less, though it tends to move a layered host's further. Searching 61 defects again, with three times the random moves, found a lower state in HSE06 for 5 of them, by 0.2 to 0.5 eV, and at 7 of 183 stable charges.", "definitions": "Each charge has the lowest sites, shape and spin that were found for it, so a level may join states on unlike sites. Levels are thermodynamic. Stable charges, structures and unlabelled values are HSE06's. A level at or just beyond an edge is of a localised state, and may lie inside the real gap, above all where HSE06's is too narrow. Another functional's values are for the same charges, from its own valence band, and may lie outside its own gap. They're left out where no such state was obtained in it, or its lowest isn't counted. A state isn't counted if a carrier has over 30% of its weight spread on the far half of the atoms, so shallow, hydrogen-like levels are missing, and such a donor or acceptor shows as charged across the gap. Nor is one in which the host breaks down at an extreme charge, by joining its anions with more holes than the parts bring or by further atoms leaving their sites, though most that have a milder charge's shape do count, as do most pairs with v_O at +2. Such states weren't searched in full. A state's energy is its cell's less the perfect cell's, with its electrons exchanged at the valence band's top and no reservoir for its atoms. Its nearest atoms are in Å from its middle. An atom's moment is the spin in its share of the cell, which can be a neighbour's dangling bond's. A small v is a vacancy.", "notes_with_values_in_HSE06_unless_they_name_another_method": ["Some of these results are doubtful; see the notes after them."], "band_gap_eV": {"HSE06": 2.23, "r2SCAN": 1.71}, "stable_charges_in_HSE06": [0, -1], "charge_transition_levels": [{"transition": "(0/-1)", "above_valence_band_eV": {"HSE06": 0.24}, "below_conduction_band_in_HSE06_eV": 1.99}], "states": [{"method": "HSE06", "charge": 0, "stable_for_fermi_levels_eV": [0.0, 0.24], "net_spin_μB": 1, "structure": "One Al lies on a 4-fold site of Si, with 4 C at 1.96 to 2.05 Å. Its largest moments, in μB, are 0.25 on C.", "energy_eV": {"HSE06": 100.683}, "of_which_Kumagai_Oba_correction_eV": 0, "nearest_atoms": ["Al 0.00 0.00 0.00", "C -1.11 -1.11 1.17", "C -1.11 1.18 -1.12", "C 1.18 -1.11 -1.12", "C 1.19 1.19 1.18"]}, {"method": "HSE06, with r²SCAN's change to the finer mesh in its energy", "charge": -1, "stable_for_fermi_levels_eV": [0.24, 2.23], "net_spin_μB": 0, "structure": "One Al lies on a 4-fold site of Si, with 4 C at 1.98 Å.", "energy_eV": {"HSE06": 100.919}, "of_which_Kumagai_Oba_correction_eV": 0.16, "nearest_atoms": ["Al 0.00 0.00 0.00", "C 1.14 1.14 1.14", "C -1.14 1.14 -1.14", "C 1.14 -1.14 -1.14", "C -1.14 -1.14 1.14"]}], "search": {"charges_tried": [-3, -2, -1, 0, 1], "r2SCAN_relaxations_in_the_small_cell": 200, "r2SCAN_relaxations_in_the_main_cell": 6, "HSE06_relaxations": 2}, "host_crystal": {"lattice": "relaxed in r²SCAN", "primitive_cell_Å": ["2.1781 -2.1781 0.0000", "-2.1781 0.0000 -2.1781", "2.1781 2.1781 0.0000"], "atoms_Å": ["Si 0.0000 0.0000 0.0000", "C 1.0891 -1.0891 -1.0891"], "static_permittivity_in_r2SCAN_xx_yy_zz": [9.8, 9.8, 9.8], "supercells": {"small": {"atoms": 90, "nearest_image_Å": 10.2}, "main": {"atoms": 216, "nearest_image_Å": 13.1, "matrix": [[-3, 0, 3], [-3, 0, -3], [-3, -6, -3]], "k_point": [0.23, -0.23, -0.25]}, "large": {"atoms": 512, "nearest_image_Å": 17.4}}}, "notes_on_the_results": {"notes_with_values_in_HSE06_unless_they_name_another_method": ["Al_Si(0) is at one k-point alone, with no change to the finer mesh."]}, "run_times": ["search of many r²SCAN relaxations, four at a time, in the small cell, 5 runs (90 atoms): 206 to 886 s each on 16 vCPUs (AMD EPYC).", "r²SCAN relaxation, in the main cell, 7 runs: 47 to 206 s each on 8 vCPUs (AMD EPYC).", "HSE06 band edges, in the primitive cell (2 atoms): 6 s on 32 vCPUs (AMD EPYC).", "r²SCAN band edges, in the primitive cell, 2 runs (2 atoms): 4 to 17 s each on 32 vCPUs (AMD EPYC).", "HSE06 relaxation, in the main cell, 3 runs: 5 to 13 s each on one H100.", "r²SCAN single point, in the main cell on 2×2×2 k-points, 5 runs: 56 to 129 s each on 16 vCPUs (AMD EPYC).", "r²SCAN single point, in the main cell, 2 runs: 30 to 96 s each on 8 vCPUs (AMD EPYC).", "r²SCAN relaxation, in the large cell, 3 runs: 6 to 12 s each on one H100."]}